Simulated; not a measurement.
{"formula": "Ta2Ni21B6", "space_group": "Fm-3m", "property": "relaxed structure and formation energy", "method": {"name": "r²SCAN", "program": "dft", "known_error": "On alloys and other crystals with few anions or none in our tests, it missed measured formation enthalpies by 0.05 eV per atom and volumes by 1.5% on average. Its competing phases and elements may have used one too. Put on one zero, their energies agreed within 0.13 meV per atom in nine of ten, but about one magnetic run in fifty ended in another state."}, "notes": ["A learned potential took the relaxation's first steps, and DFT finished it. No distortion of lower symmetry was looked for, except any that an order of spins or orbitals brings, so the crystal may be unstable against one.", "The values with spin–orbit coupling rest on a further run, with no atom moved. All the others leave it out.", "The hull is built from a list of measured and predicted phases of these elements, in the same method. Most of those were relaxed by a learned potential and then loosely by DFT, which in a few left the potential's cell as it was.", "In our tests the cohesive energies of 22 transition metals missed by 0.4 eV per atom on average, and a compound carries its elements' errors in proportion.", "The states at the Fermi level are averaged over about 0.1 eV.", "A label such as Ni1 counts that element's sites, in the structure's order.", "The formation energy is relative to bcc Ta, ferromagnetic fcc Ni and α-rhombohedral B.", "Our list of phases has no other structure of this formula, so none was compared."], "structure": {"cell": {"a": 10.424}, "sites": [["Ta", "8c", 0.25, 0.25, 0.25], ["Ni", "4a", 0, 0, 0], ["Ni", "32f", 0.3841, 0.3841, 0.3841], ["Ni", "48h", 0, 0.1703, 0.1703], ["B", "24e", 0.2679, 0, 0]], "relaxed_in": "r²SCAN", "before_relaxation": {"source": "a calculated one from the Materials Project", "space_group": "Fm-3m", "cell": {"a": 10.423}, "sites": [["Ta", "8c", 0.25, 0.25, 0.25], ["Ni", "4a", 0, 0, 0], ["Ni", "32f", 0.3842, 0.3842, 0.3842], ["Ni", "48h", 0, 0.1703, 0.1703], ["B", "24e", 0.268, 0, 0]]}}, "values": {"formation_energy_eV_per_atom": -0.324, "energy_above_hull_meV_per_atom": 0, "cohesive_energy_eV_per_atom": 5.52, "band_gap_eV": 0.0, "states_at_fermi_level_per_eV_per_atom": 0.64, "unenhanced_sommerfeld_coefficient_mJ_per_K2_per_mol_of_atoms": 1.5, "density_g_per_cm3": 9.73, "volume_Å3_per_atom": 9.77, "magnetic_order": "none", "formation_energy_with_spin_orbit_eV_per_atom": -0.325, "band_gap_with_spin_orbit_eV": 0.0, "states_at_fermi_level_with_spin_orbit_per_eV_per_atom": 0.63, "dimensions_of_bonding": 3, "is_polar": false, "nearest_neighbours_Å": {"Ni–B": 2.05, "Ni–Ni": 2.35, "Ta–Ni": 2.42}, "neighbours": {"Ta": "16 Ni (4 at 2.42 and 12 at 2.86 Å)", "Ni1": "12 Ni at 2.51 Å and 6 B at 2.79 Å", "Ni2": "3 B at 2.09 Å, 9 Ni (3 at 2.42 and 6 at 2.60 Å) and 1 Ta at 2.42 Å", "Ni3": "2 B at 2.05 Å (150° apart), 10 Ni (1 at 2.35, 5 at 2.51 and 4 at 2.60 Å) and 2 Ta at 2.86 Å", "B": "9 Ni (4 at 2.05, 4 at 2.09 and 1 at 2.79 Å) [BNi₈ square antiprism]"}, "lowest_mixture_of_other_formulas": [{"formula": "Ta3Ni20B6", "space_group": "Fm-3m", "share_of_atoms": 0.667, "formation_energy_eV_per_atom": -0.379, "structure_is_from": "the Materials Project"}, {"formula": "Ni3B", "space_group": "Pnma", "share_of_atoms": 0.276, "formation_energy_eV_per_atom": -0.241, "structure_is_from": "the Materials Project"}, {"formula": "Ni", "share_of_atoms": 0.058}], "energy_above_that_mixture_meV_per_atom": -5}, "notes_on_the_results": {"notes": ["The relaxed crystal is itself among the listed phases, one from the Materials Project, and the Materials Project or the COD lists a sample in its space group.", "No lower state came from starting with parallel or opposed spins."]}, "run_times": {"relaxation_and_ground_state": ["The learned potential PET-OMat, first guess at the structure, which DFT may not use (29 atoms): 7 s on 4 vCPUs (AMD EPYC).", "r²SCAN single point, 6 runs (29 atoms): from 13 s (128 k-points, light settings) to 60 s (5×5×5 k-mesh, spin-polarised, light settings) on 4 vCPUs (AMD EPYC), summing to 3.1 min.", "r²SCAN single point, 3 runs: from 13 s (29 atoms, 7×7×7 k-mesh) to 60 s (58 atoms, 64 k-points, spin-polarised, light settings) on 16 vCPUs (AMD EPYC), summing to 2.0 min.", "r²SCAN relaxation (29 atoms, 5×5×5 k-mesh, 5 steps): 9 s on 16 vCPUs (AMD EPYC).", "r²SCAN single point with band energies (29 atoms, 6×6×6 k-mesh, bands at 47 k-points): 15 s on 16 vCPUs (AMD EPYC).", "r²SCAN single point with density of states (29 atoms, 4×4×4 k-mesh, 8×8×8 k-mesh for the density of states): 16 s on 16 vCPUs (AMD EPYC).", "r²SCAN+SOC single point with density of states (29 atoms, 4×4×4 k-mesh, 8×8×8 k-mesh for the density of states): 40 s on 16 vCPUs (AMD EPYC).", "Together these used 66 vCPU-minutes."]}}